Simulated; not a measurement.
{"title": "Selective deposition: the packing of a layer of HexSH [hexanethiol] on amorphous Si₃N₄ with 4.3 NH₂ and 4.3 NH per nm²", "series": [{"series": "Selective deposition: a layer of HexSH [hexanethiol] on each surface", "what_changes": "the surface"}, {"series": "Selective deposition: a layer of each inhibitor on amorphous Si₃N₄ with 4.3 NH₂ and 4.3 NH per nm²", "what_changes": "the inhibitor"}], "layer": "a layer of C₆H₁₃S and H from HexSH, held by S–Si bonds, in which each molecule has opened one of the face's own bonds", "equation": "HexSH → C₆H₁₃S* + H*", "notation": "A star marks what is bound to the surface. The bonds to the face that are named or listed are only those of each molecule's largest fragment.", "method": {"slab": "The slab was cut from a glass that learned NEP potentials quenched from the melt, and that r²SCAN+rVV10 relaxed to zero stress. Its lower part is held, and the cut bonds there are capped with H. The learned PET-MAD-S 1.6 annealed both the glass and the slab's top, and r²SCAN+rVV10 then chose among several forms. For this record DFT relaxed all but the 39 held atoms of the slab's 105 (Si₃₁N₄₆H₂₈), in a periodic cell of 10.73 by 10.87 Å at 87° (1.16 nm²) that is 32.5 Å high.", "dft": "Plane-wave PAW DFT, with a cutoff of 510 eV (around which the plane waves fade out), the Γ point alone, Gaussian smearing of 0.01 eV and a dipole correction. Each gas is one molecule in a box, at the same cutoff. Structures were converged on r²SCAN+rVV10's own forces, nearly always to 0.04 eV/Å, and to 0.1 unless a doubt says otherwise, by our optimiser, in which a learned potential only chooses the next point. Each energy is then a single point with a search for lower electronic states, magnetic ones included. The values in HSE06-D3(BJ), optB88-vdW, rev-vdW-DF2 and ωB97M-V are such single points on r²SCAN+rVV10's structures, and not those methods' own minima or saddles.", "form": "Its form is the product of a first reaction on the clean face: scission of its S–H bond. Our rule on r²SCAN+rVV10's rates picked it as the likeliest to last, of the forms that were calculated. Each molecule adds across a bond of the face's, which opens. The first takes the best of those, which may be a strained one.", "search": "Molecules were added one at a time, from 333 starts in all, which the potential PET-MAD (PET-MAD-S 1.6, learned from r²SCAN without spin), with D3(BJ) added, relaxed and ranked. In that search each took the lowest site that was left, and the earlier ones kept theirs, though DFT may have preferred other sites at each coverage. The best were also annealed from 450 K with a second learned potential. At each listed coverage DFT took a few steps from the best few of each search, and relaxed the lowest. A lower packing may exist."}, "known_errors": ["This method's transition states missed our check against measurements: r²SCAN+rVV10 put 18 of 19, mostly of small molecules on silicon and metals, lower against the gas than experiments do, and was off by 0.38 eV on average (76% of their mean size, or 3.7 decades in a rate at 250 °C), and rev-vdW-DF2 by 0.30 eV (59%). A second check judged r²SCAN+rVV10's mean errors by pass marks that we fixed beforehand. Its measurements are mostly of small molecules, and its desorptions mostly of weakly bound ones, near 200 K. The 55 free-energy barriers to desorption from metals were 22% off, mostly too high, which passes, but is no better than guessing one value for all (rev-vdW-DF2 was 30% off, mostly too low, and misses). Without Au and Ag r²SCAN+rVV10's error is 32%, which would miss. The 31 on bare oxides and graphite were 18% off, which passes (rev-vdW-DF2 was 29% off, and misses). The 20 prefactors of desorption were 1.5 decades off, mostly too high, which only just passes, but is no better than guessing one value for all. The 16 free-energy barriers to a first reaction on metals were 26% off, mostly too low, which misses (rev-vdW-DF2 was 26% off, mostly too low, and misses). The 14 free-energy barriers to a layer's decomposition on metals were 51% off, mostly too high, which misses, and is no better than guessing one value for all (rev-vdW-DF2 was 50% off, and misses). The worst was four times too high, in a perfect layer that left its fragments no free site, and 3 more layers gave no value. The 10 chances that a precursor reacts at a collision were 4.2 decades off, too high in 8, which misses, and is no better than guessing one value for all (rev-vdW-DF2 was 4.0 decades off, too high in 8, and misses). About half of those references are our estimates from the dose that saturates a face, whereas the calculation is for its best site. The 12 chances that H₂ or CH₄ reacts at a collision with a metal were 1.6 decades off, too high in 12, which passes (rev-vdW-DF2 was 1.0 decades off, too high in 10, and passes). The 43 full layers' densities were 27% off, which misses. On metals the outcome was right for 42 of 43 molecules that react on heating, and 18 of 27 that leave whole, which misses. Another 5 of its slowest cases hadn't ended. No rate was checked for a precursor of Mo, Ru or Hf, on a native oxide, or for any precursor on a layer.", "Of 30 random early layers that were searched again, twice as hard and from another seed, 28 (nine on conductors) were compared in r²SCAN+rVV10, as the other two had since been given another form. The full layer's count changed in 10 (36%), by one molecule in seven and by two in three, so its density is rough. At the same coverage the mean energy of adding moved by 0.05 eV on average (4% of its mean size), either way. The first molecule's moved by over 0.1 eV in five, and by 0.69 eV (32%) at most.", "This is one patch of 1.2 nm² of one glass, whose sites differ from each other and from other patches'. Its top has tetrahedra that share an edge, which may be unusually reactive.", "Every molecule takes one form, that of the first on the clean face, and counts only if it lies about as close to the face as that. Later reactions, such as further bonds to the face or cross-links, are left out, as are the barriers to adding each molecule. The cell holds a whole number of molecules, so the density comes in steps of 0.86 per nm². A real layer has disorder and gaps that so small a cell can't show.", "Energies are electronic ones, extrapolated to no smearing, with no zero-point, thermal or entropy terms and no spin–orbit coupling. They hold for this slab and coverage, and the slab's size wasn't varied for this case.", "These are calculated steps on ideal slabs, and no forecast of whether or where a film grows, even where the methods agree. A rule that we built on such steps called 22 of 50 published cases of selective deposition rightly (44%), where always saying “no selectivity” gets 25.", "The Si₃N₄ slab isn't in its lowest form. The values here count from the slab as it was prepared, unless they say otherwise."], "doubts": ["Some of these results are doubtful; see the notes after them."], "coverages": {"about": "An energy of adding is the equation's, for each molecule that was added since the row before, and is negative where that is favourable. Heights are those of each molecule's top atom above the clean face's four highest heavy atoms. The hidden share and the widest opening (a circle's diameter) are of the molecules' van der Waals spheres, seen from straight above. The spacing is the mean distance to the nearest molecule's foot. Charges are Bader's, for each molecule's largest fragment. All but the energies are r²SCAN+rVV10's.", "in_order": [{"molecules": 0, "per_nm2": 0.0, "protons_on_the_face": {"N–H": 15}, "dipole_e_Å": 0.48, "levels_from_the_vacuum_eV": {"highest_filled": -4.53, "lowest_empty": -0.76}}, {"molecules": 1, "per_nm2": 0.9, "energy_of_adding_eV": {"r²SCAN+rVV10": -1.61, "rev-vdW-DF2": -1.46, "optB88-vdW": -1.68, "HSE06-D3(BJ)": -1.76, "ωB97M-V": -1.62}, "bonds_to_the_face": {"S–Si": {"for_each_molecule": 1.0, "mean_Å": 2.16}}, "heights_Å": [3.8], "spacing_Å": 10.7, "hidden_share": 0.44, "widest_opening_Å": 5.6, "charge_e": -0.74, "protons_on_the_face": {"N–H": 16}, "dipole_e_Å": 0.5, "levels_from_the_vacuum_eV": {"highest_filled": -4.5, "lowest_empty": -0.7}}, {"molecules": 2, "per_nm2": 1.7, "bonds_to_the_face": {"S–Si": {"for_each_molecule": 1.0, "mean_Å": 2.16}}, "heights_Å": [4.5, 6.5], "spacing_Å": 3.5, "hidden_share": 0.69, "widest_opening_Å": 3.1, "charge_e": -0.74, "protons_on_the_face": {"N–H": 17}, "dipole_e_Å": 0.39, "levels_from_the_vacuum_eV": {"highest_filled": -4.72, "lowest_empty": -0.79}}, {"molecules": 3, "per_nm2": 2.6, "is": "the full layer", "bonds_to_the_face": {"S–Si": {"for_each_molecule": 1.0, "mean_Å": 2.17}}, "heights_Å": [5.0, 6.8, 8.0], "spacing_Å": 3.5, "hidden_share": 0.83, "widest_opening_Å": 3.3, "charge_e": -0.73, "protons_on_the_face": {"N–H": 18}, "dipole_e_Å": 0.55, "levels_from_the_vacuum_eV": {"highest_filled": -4.39, "lowest_empty": -0.58}}, {"molecules": 4, "per_nm2": 3.4, "is": "one more than the full layer", "bonds_to_the_face": {"S–Si": {"for_each_molecule": 1.0, "mean_Å": 2.2}}, "heights_Å": [6.9, 7.1, 7.1, 8.1], "spacing_Å": 3.6, "hidden_share": 0.96, "widest_opening_Å": 1.4, "charge_e": -0.72, "protons_on_the_face": {"N–H": 19}, "dipole_e_Å": 0.45, "levels_from_the_vacuum_eV": {"highest_filled": -4.42, "lowest_empty": -0.71}}]}, "full_layer": {"criterion": "By our own criterion the layer is full once further molecules would each gain over 1.0 eV less than the first, on average. That includes 0.5 eV, as its first molecule lies deeper than in the separate calculation on the clean face. The rest is the least limit that we use.", "molecules": 3, "per_nm2": 2.6, "count_by_each_method_among_the_listed_coverages": {"r²SCAN+rVV10": 3, "rev-vdW-DF2": 3, "optB88-vdW": 3, "HSE06-D3(BJ)": 3, "ωB97M-V": 3}}, "values": [{"quantity": "the energy of adding the first molecule", "eV": {"r²SCAN+rVV10": -1.61, "rev-vdW-DF2": -1.46, "optB88-vdW": -1.68, "HSE06-D3(BJ)": -1.76, "ωB97M-V": -1.62}, "agreement": "The slab's 5 methods with dispersion agree on the sign, and span 0.30 eV, or 19% of r²SCAN+rVV10's value."}, {"quantity": "the mean energy of adding a molecule, up to the full layer", "eV": {"r²SCAN+rVV10": -1.15, "rev-vdW-DF2": -1.03, "optB88-vdW": -1.26, "HSE06-D3(BJ)": -1.25, "ωB97M-V": -1.17}, "agreement": "The slab's 5 methods with dispersion agree on the sign, and span 0.23 eV, or 20% of r²SCAN+rVV10's value."}], "structure": {"about": "The full layer as r²SCAN+rVV10 relaxed it, in Å, without the hydrogens on carbon. The vacuum lies along +z.", "cell_in_the_plane": [[10.73, 0.0], [0.59, 10.85]], "molecules": ["C 7.41 0.22 21.51; C 6.11 -0.11 20.80; C 5.70 0.98 19.81; C 4.44 0.66 19.02; C 4.16 1.72 17.96; C 3.04 1.33 17.00; S 3.15 2.37 15.50; H 10.41 1.04 13.02", "C 11.50 -2.22 20.13; C 11.01 -1.20 19.11; C 9.60 -1.50 18.60; C 9.09 -0.44 17.64; C 7.72 -0.75 17.05; C 7.24 0.37 16.15; S 5.65 -0.05 15.33; H 7.13 3.00 12.00", "C -1.98 3.57 18.34; C -0.48 3.75 18.20; C -0.11 5.09 17.59; C 1.39 5.30 17.39; C 1.69 6.63 16.70; C 3.08 6.70 16.09; S 3.56 8.37 15.53; H 1.90 9.82 11.63"], "atoms_of_the_face_that_they_are_bonded_to": "N 7.91 2.72 11.40; N 0.90 9.77 11.44; N 10.17 1.40 12.10; Si 5.93 1.16 13.51; Si 2.55 8.87 13.70; Si 2.03 1.32 14.00"}, "notes_on_the_results": {"doubts": ["By r²SCAN+rVV10 this form wouldn't be taken up in 100 s at 100 Pa and then stay for a second, between 100 and 300 °C, so the layer may not form.", "Its first molecule's energy is -1.61 eV in r²SCAN+rVV10, where the separate calculation of its reactions on the clean face gave -0.88, at another site or in another pose or cell."]}, "run_times": ["search for a layer's packing with the learned potential PET-MAD and D3(BJ), 4 runs (126 to 189 atoms): 504 to 1,126 s each on 32 vCPUs (AMD EPYC).", "r²SCAN+rVV10 relaxation, with the learned potential PET-MAD choosing the steps, 3 runs (105 to 147 atoms): 23 to 189 s each on 16 vCPUs (AMD EPYC).", "r²SCAN+rVV10 single point, with a search for lower electronic states, 7 runs (105 to 189 atoms): 59 to 90 s each on 16 vCPUs (AMD EPYC).", "anneals by molecular dynamics, and relaxations with a learned potential, and not DFT, 4 runs (126 to 189 atoms): 36 to 99 s each on one shared H100.", "r²SCAN+rVV10 start of a relaxation, with the learned potential PET-MAD choosing the steps, 20 runs (126 to 189 atoms): 39 to 185 s each on 16 vCPUs (AMD EPYC, Intel Xeon).", "r²SCAN+rVV10 relaxation of a molecule in the DFT code, with the learned potential PET-MAD choosing the steps (21 atoms): 70 s on 8 vCPUs (AMD EPYC).", "r²SCAN+rVV10 single point of a molecule in the DFT code, with a search for lower electronic states (21 atoms): 70 s on 8 vCPUs (AMD EPYC).", "search for a layer's weakest molecule with the learned potential PET-MAD and D3(BJ) (168 atoms): 117 s on 16 vCPUs (AMD EPYC).", "rev-vdW-DF2 single point, with a search for lower electronic states, 5 runs (105 to 189 atoms): 38 to 66 s each on 16 vCPUs (AMD EPYC).", "optB88-vdW single point, with a search for lower electronic states, 5 runs (105 to 189 atoms): 45 to 82 s each on 16 vCPUs (AMD EPYC).", "HSE06-D3(BJ) single point, with a search for lower electronic states, 3 runs (105 to 189 atoms): 13 to 16 s each on one H100.", "ωB97M-V single point, with a search for lower electronic states, 3 runs (105 to 189 atoms): 23 to 26 s each on one H200.", "HSE06-D3(BJ) single point, with a search for lower electronic states, 2 runs (126 to 147 atoms): 13 to 14 s each on one H200.", "ωB97M-V single point, with a search for lower electronic states, 2 runs (147 to 168 atoms): 26 to 31 s each on one H100.", "rev-vdW-DF2 single point of a molecule in the DFT code, with a search for lower electronic states (21 atoms): 48 s on 8 vCPUs (AMD EPYC).", "optB88-vdW single point of a molecule in the DFT code, with a search for lower electronic states (21 atoms): 50 s on 8 vCPUs (AMD EPYC).", "HSE06-D3(BJ) single point of a molecule in the DFT code, with a search for lower electronic states (21 atoms): 10 s on one H200.", "ωB97M-V single point of a molecule in the DFT code, with a search for lower electronic states (21 atoms): 14 s on one H100."]}